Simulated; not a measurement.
{"material": "amorphous SiO₂/largely crystalline HfO₂ with an oxide layer of 75% Zr and 25% La", "family": "dipole layers between amorphous silica and largely crystalline hafnia", "design": {"dopant": "La", "codopant": "Zr", "share": 75}, "added_cations_1e14_per_cm2": {"La": 1.81, "Zr": 5.44}, "method": "Learned potentials made this structure. NEP89 quenched the two films, and PET-MAD relaxed them, and then, with every mass set to 25 u, melted the middle of the stack at 5000 K, held it at 3200 K for 4.5 ps, cooled it to 1400 K in 9 ps and then to 100 K, and relaxed it. r²SCAN at 500 eV (PAW, Γ point, dipole correction) then relaxed it for up to 12 steps, towards 0.12 eV/Å. Atoms tagged 0 stayed where the potentials put them, and those tagged 2 moved as one body. The undoped stacks' and crystalline oxides' values were calculated beforehand in the DFT code, with the same PAW files. A threshold shift is the vacuum step of a blank, which is the same stack with a layer of HfO₂, less this stack's.", "check_against_measurements": "This method missed its check: for six elements, differences between mean shifts were 0.32 V off, where 0.25 was allowed and predicting no change gives 0.44. That supports a large change's direction, and not its size. The other quantities are unchecked. No measured shift was compared for Zr.", "limits": "There is no silicon channel, gate metal or fixed charge, and the layer was put at the interface by hand. The potentials have no explicit long-range electrostatics. PET-MAD's energies favour large dipoles more than r²SCAN's do, so it probably exaggerates differences between layers. The slab's free faces can set its gap. The melt's height is fixed by an assumed volume for each oxide, which the added thickness mostly repeats.", "note": "This is one small glass. Its step scatters from glass to glass by 0.6 to 1.2 V, depending on the layer, so only the mean of many is a prediction. A state's shares are as the DFT code divides it among the atoms, and another division would give other shares.", "zero_of_the_shifts": "The blank only adds HfO₂ to HfO₂, which should shift nothing, yet its vacuum step lies 0.26 ± 0.05 V from that of the stack with no layer, for an unknown cause. So the zero of these shifts is unsure by about that much, and those from the blank were mostly more negative than the measured ones. This layer's mean shift is negative from the blank and positive from the stack with no layer, so the calculation doesn't show which way it moves a threshold.", "threshold_shift_of_all_cells_V": {"mean": -0.254, "standard_error": 0.067, "cells": 128, "mean_from_the_stack_with_no_layer": 0.01}, "r2SCAN": {"vacuum_step_hafnia_less_silica_eV": -1.265, "slab_gap_eV": 3.841, "highest_filled_state_shares": {"Si": 0.01, "O": 0.94, "Hf": 0.04, "Zr": 0.01, "La": 0.0}, "lowest_empty_state_shares": {"Si": 0.0, "O": 0.39, "Hf": 0.59, "Zr": 0.01, "La": 0.0}, "threshold_shift_V": -0.279, "largest_force_left_eV_per_angstrom": 0.09, "dopants": {"La": {"effective_coordination_number": 5.33, "oxygen_bond_angstrom": 2.427, "share_of_its_oxygens_on_Si": 0.42, "share_of_its_oxygens_on_Hf": 0.5}, "Zr": {"effective_coordination_number": 4.78, "oxygen_bond_angstrom": 2.061, "share_of_its_oxygens_on_Si": 0.33, "share_of_its_oxygens_on_Hf": 0.38}}, "Si_O_Si_bridges": 44, "oxygens_on_one_Si": 8, "O_O_bonds": 0}, "structure_from_the_learned_potentials": {"cell_angstrom": [10.5, 10.5, 29.0], "elements": "Si O Si Si Si O O O O Si O O Si O O O O O Si O O Si O O Si Si O Si O Si O O O O Si O O Si O Si O O O Si Si O Si Si Si O Si O O O Si O O O O O O O O Si O O O O O Si O O Hf O Hf O O O O O O Hf O O O Hf Hf O Hf O O Hf Hf Hf O O Hf O Hf O O Hf Hf Hf O Hf O O O Hf O O Hf Hf Hf O O O O O O Hf O O Hf O O O O O O O O O O Hf O O Hf Hf O O O O O O Zr O O Zr O Zr O O O La O O Zr O La Zr O O Zr O O", "tags": "00001001110001000001110011011001110110111000011011000011100110111100100022121212221221212222211121112112212222112212212112211122222111111211111111111111111111111111111", "positions_angstrom": [[8.664, 9.329, 6.141], [10.185, 8.838, 6.08], [7.684, 6.596, 5.994], [7.259, 2.282, 8.42], [7.716, 7.476, 11.502], [2.057, 10.131, 6.062], [5.978, 1.662, 7.626], [2.6, 5.428, 11.088], [4.538, 6.523, 12.421], [2.843, 2.406, 8.964], [9.453, 3.037, 5.147], [3.985, 9.291, 7.537], [4.941, 5.082, 6.167], [9.728, 9.999, 9.452], [10.035, 4.465, 7.396], [1.264, 8.725, 8.126], [8.048, 9.364, 7.661], [1.68, 3.224, 8.193], [7.469, 8.053, 8.46], [9.832, 10.406, 14.18], [3.714, 7.408, 9.745], [0.875, 10.094, 13.755], [6.226, 5.941, 5.651], [8.746, 0.332, 5.531], [5.299, 4.355, 9.064], [3.952, 6.262, 10.91], [8.416, 2.32, 7.305], [9.078, 0.686, 10.348], [4.224, 3.178, 9.118], [5.539, 1.998, 6.08], [4.389, 0.881, 5.81], [0.33, 6.153, 12.261], [0.401, 7.906, 10.465], [7.822, 1.39, 9.633], [3.386, 0.126, 6.851], [2.458, 2.093, 10.508], [0.44, 4.912, 9.837], [2.026, 5.938, 6.015], [8.663, 0.331, 11.85], [5.3, 9.655, 11.653], [6.792, 3.724, 9.002], [6.88, 1.986, 5.158], [7.811, 8.13, 5.393], [4.512, 8.522, 8.838], [0.859, 4.606, 8.31], [10.362, 1.697, 10.586], [1.335, 1.094, 11.038], [1.22, 8.806, 6.504], [1.057, 4.996, 11.356], [5.168, 5.294, 10.37], [9.922, 4.499, 5.767], [8.8, 5.603, 5.372], [1.813, 5.718, 7.615], [5.887, 7.891, 8.32], [0.093, 7.713, 12.043], [3.602, 8.079, 15.743], [6.602, 8.599, 11.887], [4.932, 5.23, 7.771], [3.539, 5.602, 5.549], [1.649, 10.186, 10.305], [1.207, 0.842, 12.645], [0.9, 5.006, 5.251], [4.942, 9.633, 10.05], [0.637, 9.189, 9.532], [8.004, 7.778, 9.946], [9.005, 8.06, 12.373], [4.967, 3.49, 5.856], [1.839, 7.519, 5.762], [0.978, 8.702, 12.93], [8.409, 1.913, 5.734], [7.998, 6.759, 7.608], [3.024, 1.074, 8.095], [6.171, 5.312, 22.327], [7.283, 3.562, 22.037], [5.241, 0.074, 19.611], [10.004, 0.06, 21.839], [2.26, 4.984, 16.285], [7.613, 1.813, 23.851], [1.876, 10.247, 14.948], [4.804, 1.81, 23.803], [10.003, 3.555, 21.835], [3.507, 0.059, 23.426], [0.65, 9.086, 20.214], [2.035, 0.059, 22.034], [7.284, 0.064, 22.037], [2.229, 6.869, 16.879], [0.919, 1.809, 22.316], [5.952, 5.282, 20.21], [0.921, 8.809, 22.318], [2.362, 8.81, 23.848], [2.362, 1.812, 23.842], [8.759, 3.559, 23.424], [0.921, 5.308, 22.317], [0.071, 3.494, 19.637], [3.435, 6.594, 18.504], [5.167, 3.255, 12.629], [6.172, 8.814, 22.325], [10.291, 0.226, 18.108], [9.816, 6.704, 19.737], [0.481, 6.953, 18.173], [4.755, 0.062, 21.843], [4.978, 7.085, 19.556], [7.14, 3.683, 19.302], [8.758, 0.062, 23.426], [7.615, 5.31, 23.853], [3.388, 10.274, 16.244], [10.056, 1.81, 23.795], [4.805, 5.311, 23.801], [2.033, 7.059, 22.035], [6.168, 1.813, 22.326], [8.522, 9.356, 16.48], [0.744, 5.318, 20.287], [3.507, 7.058, 23.427], [3.505, 3.559, 23.426], [2.034, 10.283, 19.36], [10.002, 7.058, 21.835], [4.805, 8.809, 23.798], [5.398, 5.905, 14.81], [2.362, 5.309, 23.847], [0.238, 2.516, 15.309], [4.629, 0.352, 14.853], [8.761, 7.06, 23.426], [7.615, 8.816, 23.852], [7.472, 0.121, 18.957], [1.645, 3.15, 16.753], [1.944, 9.26, 17.625], [4.754, 7.06, 21.842], [10.057, 5.308, 23.792], [4.754, 3.56, 21.843], [2.034, 3.561, 22.03], [10.057, 8.805, 23.794], [5.143, 3.818, 18.263], [2.151, 3.546, 18.873], [8.753, 2.28, 19.628], [6.122, 8.768, 20.174], [7.116, 8.923, 17.827], [10.377, 3.256, 17.694], [7.283, 7.063, 22.042], [10.365, 8.74, 17.25], [9.315, 0.296, 19.821], [5.262, 10.019, 17.648], [8.863, 8.354, 18.912], [7.442, 3.488, 17.323], [0.699, 7.75, 15.817], [0.718, 1.576, 20.214], [2.631, 1.431, 17.062], [5.978, 4.962, 13.045], [6.976, 3.84, 14.492], [7.411, 5.996, 11.992], [3.931, 3.256, 19.705], [5.994, 0.43, 12.404], [4.799, 7.911, 14.153], [7.559, 1.191, 14.512], [4.142, 9.077, 12.6], [5.98, 2.07, 20.162], [9.833, 2.454, 13.278], [0.81, 3.688, 12.223], [3.637, 9.208, 19.757], [5.84, 4.342, 16.22], [6.24, 7.136, 17.995], [8.91, 1.655, 16.661], [5.632, 1.884, 14.039], [4.73, 2.981, 15.56], [3.54, 1.301, 19.655], [7.826, 9.94, 13.547], [6.563, 8.676, 14.511], [8.778, 4.994, 19.507]]}, "structure_after_r2SCAN": {"cell_angstrom": [10.5, 10.5, 29.0], "elements": "Si O Si Si Si O O O O Si O O Si O O O O O Si O O Si O O Si Si O Si O Si O O O O Si O O Si O Si O O O Si Si O Si Si Si O Si O O O Si O O O O O O O O Si O O O O O Si O O Hf O Hf O O O O O O Hf O O O Hf Hf O Hf O O Hf Hf Hf O O Hf O Hf O O Hf Hf Hf O Hf O O O Hf O O Hf Hf Hf O O O O O O Hf O O Hf O O O O O O O O O O Hf O O Hf Hf O O O O O O Zr O O Zr O Zr O O O La O O Zr O La Zr O O Zr O O", "tags": "00001001110001000001110011011001110110111000011011000011100110111100100022121212221221212222211121112112212222112212212112211122222111111211111111111111111111111111111", "positions_angstrom": [[8.664, 9.329, 6.141], [10.185, 8.838, 6.08], [7.684, 6.596, 5.994], [7.259, 2.282, 8.42], [7.691, 7.549, 11.526], [2.057, 10.131, 6.062], [5.978, 1.662, 7.626], [2.58, 5.361, 10.926], [4.388, 6.65, 12.282], [2.856, 2.414, 8.949], [9.453, 3.037, 5.147], [3.985, 9.291, 7.537], [4.941, 5.082, 6.167], [9.681, 9.954, 9.463], [10.035, 4.465, 7.396], [1.264, 8.725, 8.126], [8.048, 9.364, 7.661], [1.68, 3.224, 8.193], [7.469, 8.053, 8.46], [9.827, 10.462, 14.11], [3.626, 7.425, 9.645], [0.83, 10.156, 13.603], [6.226, 5.941, 5.651], [8.746, 0.332, 5.531], [5.306, 4.358, 9.06], [3.866, 6.291, 10.794], [8.416, 2.32, 7.305], [9.025, 0.647, 10.348], [4.239, 3.179, 9.111], [5.539, 1.998, 6.08], [4.389, 0.881, 5.81], [0.416, 6.17, 12.259], [0.379, 7.87, 10.418], [7.771, 1.353, 9.624], [3.386, 0.126, 6.851], [2.439, 2.109, 10.477], [0.363, 4.946, 9.804], [2.026, 5.938, 6.015], [8.637, 0.326, 11.862], [5.304, 9.729, 11.622], [6.802, 3.73, 9.004], [6.88, 1.986, 5.158], [7.811, 8.13, 5.393], [4.512, 8.522, 8.838], [0.859, 4.606, 8.31], [10.298, 1.699, 10.463], [1.276, 1.125, 10.929], [1.22, 8.806, 6.504], [1.04, 5.002, 11.294], [5.151, 5.355, 10.33], [9.922, 4.499, 5.767], [8.8, 5.603, 5.372], [1.813, 5.718, 7.615], [5.887, 7.891, 8.32], [0.092, 7.713, 12.006], [3.433, 8.334, 15.627], [6.581, 8.649, 12.007], [4.932, 5.23, 7.771], [3.539, 5.602, 5.549], [1.615, 10.204, 10.239], [1.116, 0.9, 12.516], [0.9, 5.006, 5.251], [4.987, 9.613, 10.021], [0.606, 9.175, 9.518], [7.95, 7.854, 9.969], [9.017, 8.033, 12.374], [4.967, 3.49, 5.856], [1.839, 7.519, 5.762], [0.994, 8.767, 12.792], [8.409, 1.913, 5.734], [7.998, 6.759, 7.608], [3.024, 1.074, 8.095], [5.882, 5.84, 21.953], [6.994, 4.09, 21.662], [4.991, 0.582, 19.257], [9.715, 0.588, 21.465], [2.099, 5.288, 16.015], [7.324, 2.341, 23.476], [1.863, 10.454, 14.723], [4.515, 2.338, 23.428], [9.714, 4.083, 21.46], [3.218, 0.588, 23.051], [0.337, 9.674, 19.818], [1.745, 0.587, 21.659], [6.995, 0.593, 21.663], [1.969, 7.179, 16.629], [0.63, 2.338, 21.942], [5.675, 5.796, 19.849], [0.632, 9.338, 21.944], [2.073, 9.339, 23.474], [2.073, 2.34, 23.468], [8.47, 4.088, 23.049], [0.632, 5.836, 21.943], [-0.214, 3.998, 19.257], [3.129, 6.963, 18.291], [5.048, 3.362, 12.331], [5.883, 9.342, 21.951], [10.091, 0.676, 17.708], [9.514, 7.197, 19.366], [0.167, 7.374, 17.792], [4.466, 0.591, 21.468], [4.697, 7.593, 19.215], [6.876, 4.169, 19.006], [8.469, 0.59, 23.051], [7.326, 5.839, 23.478], [3.267, 10.522, 16.066], [9.767, 2.339, 23.421], [4.516, 5.839, 23.427], [1.744, 7.588, 21.66], [5.879, 2.341, 21.952], [8.308, 9.71, 15.975], [0.455, 5.838, 19.912], [3.218, 7.587, 23.052], [3.216, 4.088, 23.051], [1.756, 10.903, 18.872], [9.712, 7.587, 21.461], [4.516, 9.338, 23.424], [5.186, 6.078, 14.604], [2.073, 5.838, 23.473], [0.104, 2.721, 15.101], [4.503, 0.553, 14.65], [8.472, 7.588, 23.052], [7.326, 9.344, 23.478], [7.284, 0.607, 18.451], [1.462, 3.453, 16.476], [1.668, 9.563, 17.298], [4.465, 7.588, 21.468], [9.768, 5.836, 23.418], [4.465, 4.088, 21.469], [1.745, 4.09, 21.656], [9.768, 9.333, 23.42], [4.814, 4.255, 17.949], [1.861, 3.977, 18.546], [8.509, 2.76, 19.186], [5.853, 9.308, 19.839], [6.865, 9.375, 17.361], [10.158, 3.823, 17.3], [6.994, 7.592, 21.668], [10.185, 9.149, 16.801], [9.107, 0.666, 19.422], [5.067, 10.476, 17.304], [8.608, 8.865, 18.499], [7.138, 3.96, 17.052], [0.511, 8.058, 15.441], [0.432, 2.071, 19.827], [2.32, 1.613, 17.007], [5.796, 5.078, 12.817], [6.679, 3.936, 14.297], [7.358, 6.048, 11.94], [3.625, 3.776, 19.427], [5.946, 0.553, 12.282], [4.652, 8.061, 14.075], [7.465, 1.394, 14.36], [4.082, 9.205, 12.51], [5.744, 2.557, 19.819], [9.719, 2.472, 13.086], [0.782, 3.678, 12.112], [3.376, 9.785, 19.273], [5.441, 4.543, 15.956], [5.944, 7.656, 17.677], [8.609, 2.2, 16.494], [5.492, 2.04, 13.797], [4.374, 3.142, 15.262], [3.292, 1.839, 19.41], [7.794, 10.03, 13.739], [6.343, 8.87, 14.642], [8.491, 5.49, 19.159]]}, "run_times": ["melt and quench of 2 cells with the learned potential PET-MAD, 64 runs (167 atoms): 2,457 to 5,868 s each on 4 vCPUs (AMD EPYC, Intel Xeon).", "r²SCAN relaxation, 128 runs (167 atoms): 83 to 925 s each on 16 vCPUs (AMD EPYC, Intel Xeon).", "HSE06 single point, 4 runs (167 atoms): 431 to 597 s each on 16 vCPUs (AMD EPYC)."]}